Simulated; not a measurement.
{"formula": "Li4Ni3Mn(PO4)4", "space_group": "Pm", "property": "refractive index and optical absorption", "method": {"name": "r²SCAN+U by independent particles, moved to HSE06's gap, without excitons, local fields, phonons or spin–orbit coupling", "program": "dft", "known_error": "We have no test on magnets, and in our tests on 54 other crystals with direct gaps over 1.2 eV, it missed the refractive index measured below the gap by 3% on average."}, "notes": ["In a magnet one shift for all transitions is crude, and those within an ion's own shell, which colour many such crystals, are missing.", "The onsets share the error of HSE06's gap. In our tests on 44 magnetic insulators of 3d metals, HSE06 missed the measured gap, mostly an edge of absorption, by 0.7 eV on average, and was usually too wide.", "Coordinates of k are in the reciprocal axes of the conventional cell.", "The remaining notes are on the crystal's structure and ground state.", "In our tests on oxides, the gap in r²SCAN with a U missed measured ones by 0.5 eV on average, and was about as often too wide as too narrow.", "r²SCAN+U can choose the wrong magnetic order, or give one to a crystal that really has none."], "structure": {"cell": {"a": 4.691, "b": 5.914, "c": 10.142, "beta": 89.95}, "sites": [["Li", "2c", 0, 0.249, 0], ["Li", "2c", 0.4959, 0.2508, 0.4917], ["Ni", "1a", 0.0158, 0, 0.7177], ["Ni", "1a", 0.48, 0, 0.2224], ["Ni", "1b", 0.9768, 0.5, 0.272], ["Mn", "1b", 0.5186, 0.5, 0.773], ["P", "1a", 0.5874, 0, 0.9037], ["P", "1a", 0.9133, 0, 0.4019], ["P", "1b", 0.0782, 0.5, 0.582], ["P", "1b", 0.4122, 0.5, 0.0949], ["O", "1a", 0.238, 0, 0.3967], ["O", "1a", 0.2631, 0, 0.8947], ["O", "1a", 0.6997, 0, 0.0466], ["O", "1a", 0.7923, 0, 0.5434], ["O", "1b", 0.2046, 0.5, 0.4414], ["O", "1b", 0.2903, 0.5, 0.954], ["O", "1b", 0.7372, 0.5, 0.0977], ["O", "1b", 0.7543, 0.5, 0.5844], ["O", "2c", 0.2125, 0.2921, 0.6534], ["O", "2c", 0.2736, 0.2924, 0.165], ["O", "2c", 0.7315, 0.2042, 0.8332], ["O", "2c", 0.7733, 0.2062, 0.3305]], "relaxed_in": "r²SCAN+U (U = 2.4 eV on Ni and 1.7 eV on Mn)", "starting_structure": "a calculated one from the Materials Project"}, "values": {"refractive_index_at_long_wavelengths": 1.7, "electronic_permittivity": 2.9, "refractive_index_at_589_nm": 1.72, "refractive_index_at_589_nm_by_polarisation": {"along b": 1.71, "at 35° from c": 1.72, "at 35° from a": 1.73}, "birefringence_at_long_wavelengths": 0.017, "birefringence_at_589_nm": 0.017, "abbe_number": 57, "onset_of_direct_absorption_at_1_per_μm_eV": 4.29, "onset_above_band_gap_eV": 0.03, "onset_of_direct_absorption_at_10_per_μm_eV": 5.78, "direct_absorption_at_589_nm_per_μm": 0, "efficiency_of_an_ideal_solar_cell_0.5_μm_thick_by_direct_absorption_percent": 0.0}, "ground_state": {"method": "r²SCAN+U", "program": "dft", "energy_above_hull_meV_per_atom": 4, "magnetic_order": "ferrimagnetic"}, "notes_on_the_results": {"notes": ["Every transition is moved up by 1.22 eV, which makes the least direct gap 4.28 eV, as in HSE06. The band gap in HSE06 is 4.26 eV, and without phonons nothing is absorbed between the two.", "The transition across r²SCAN+U's least direct gap, at the zone-boundary point k = (0.5, 0.5, 0), is weak: its Kane energy 2|p|²/m is 0.03 eV, as a mean over polarisations. No transition at that point up to 3.0 eV higher has a mean Kane energy of 1 eV.", "Some polarisation reaches 1 per μm at 4.28 eV, and at 4.37 eV all of them do, a spread of 0.09 eV. The first polarisation lies at 42° from a and the last along b, 90° apart.", "Up to 11 eV, the mean ε₂, smoothed by 0.1 eV, has peaks of 0.30 at 4.7 eV, 0.64 at 5.9 eV and 0.80 at 7.5 eV."]}, "run_times": {"this_property": ["HSE06 single point with band energies (28 atoms, 16 k-points, bands at 6 k-points, spin-polarised): 50 s on 16 vCPUs (AMD EPYC).", "r²SCAN+U single point with independent-particle optics (28 atoms, 128 k-points, 189 bands, k·p interpolation between the k-points, spin-polarised): 2.3 min on 16 vCPUs (Intel Xeon).", "r²SCAN+U single point with independent-particle optics (28 atoms, 128 k-points, 1 k-point for the optics, 60 empty bands, spin-polarised): 2.7 min on 16 vCPUs (Intel Xeon).", "Together these used 93 vCPU-minutes."]}}